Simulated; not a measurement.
{"formula": "Ca2Cr3O8", "space_group": "P-1", "property": "magnetic ground state among collinear orders", "method": {"name": "r²SCAN+U (U = 1 eV on Cr)", "program": "dft", "known_error": "On oxides and halides with a U in our tests, it told rightly whether a magnet has a net moment or is an antiferromagnet in 158 of 184, missed measured ordered moments by 0.3 μB on average, and gave an order to 10 of 11 that really have none. Its competing phases and elements may have used one too. Put on one zero, their energies agreed within 0.13 meV per atom in nine of ten, but about one magnetic run in fifty ended in another state."}, "notes": ["The moments are spins alone, and a site's is that within a sphere whose radius is about 0.4 of its atom's shortest bond.", "A label such as Cr1 counts that element's sites, in the structure's order.", "With a U, an order of the d orbitals can distort a crystal far more than it really does."], "caution": "Some of these results are doubtful; see the notes after them.", "structure": {"cell": {"a": 4.985, "b": 5.915, "c": 6.242, "alpha": 61.92, "beta": 72.04, "gamma": 89.63}, "sites": [["Ca", "2i", 0.1707, 0.723, 0.5475], ["Cr", "1a", 0, 0, 0], ["Cr", "2i", 0.4896, 0.2631, 0.9958], ["O", "2i", 0.1051, 0.6841, 0.1921], ["O", "2i", 0.1124, 0.1176, 0.2048], ["O", "2i", 0.408, 0.0969, 0.8022], ["O", "2i", 0.4621, 0.5917, 0.7924]], "relaxed_in": "r²SCAN+U (U = 1 eV on Cr)", "starting_structure": "a calculated one from the Alexandria database"}, "values": {"magnetic_order": "ferromagnetic", "kind_of_order_is_decided_in_this_method": true, "net_moment_μB_per_formula_unit": 6.0, "magnetisation_T": 0.46, "site_moments_μB": {"Cr1": 1.76, "Cr2": 1.7, "O4": -0.08, "O2": -0.06, "O1": -0.09}, "list_of_orders": [{"order": "parallel spins", "energy_meV_per_magnetic_atom": 0}, {"order": "spins opposed in none of the Cr2–Cr2 pairs at 2.83 Å, none of the Cr1–Cr2 pairs at 2.89 Å, all at 5.39 Å and all of the Cr2–Cr2 pairs at 5.43 Å", "energy_meV_per_magnetic_atom": 1.2}, {"order": "spins opposed in none of the Cr2–Cr2 pairs at 2.83 Å, all of the Cr1–Cr2 pairs at 2.89 Å, none at 5.39 Å and all of the Cr2–Cr2 pairs at 5.43 Å", "energy_meV_per_magnetic_atom": 22}, {"order": "spins opposed in all of the Cr2–Cr2 pairs at 2.83 Å, none of the Cr1–Cr2 pairs at 2.89 Å, half at 5.39 Å and none of the Cr2–Cr2 pairs at 5.43 Å", "energy_meV_per_magnetic_atom": 30}]}, "ground_state": {"method": "r²SCAN+U", "program": "dft", "energy_above_hull_meV_per_atom": 63}, "notes_on_the_results": {"notes": ["By their coarse meshes of k-points, the list's energies can be several meV off.", "The crystal's relaxation began in space group C2/m with 13 atoms in the primitive cell, and didn't keep that symmetry.", "Learned potentials relaxed some other structures of this formula and put them higher, and DFT didn't calculate them, so one may still be lower.", "This is the lowest state found from 19 collinear starts. The list's distances and energies, per Cr, are from rougher runs with fewer k-points, on the structure relaxed from parallel spins. With the full k-points, and relaxed only where that promised a gain, the best other state lies 1.2 meV per Cr higher. The list leaves out further states, from +23 up.", "The electrons with a U may settle in several states, and this is the lowest that a search found in this cell. The orbitals with a U have less symmetry than the starting structure, and the atoms were free to follow. A run that starts from free atoms' orbitals, with high parallel spins, ends instead in a metal. That lies 4 meV per atom above the lowest state that a search of the orbitals finds, with both on a starting guess that a learned potential had relaxed and DFT hadn't.", "In our tests on oxides of tetravalent or pentavalent Cr, so narrow a gap in r²SCAN with a U was typically a quarter of HSE06's. So it may be several times too narrow, though the only one that we could set against measurement was too wide."]}}